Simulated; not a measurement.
{"formula": "HfCoIrGa", "space_group": "F-43m", "property": "magnetocrystalline anisotropy and orbital moments", "method": {"name": "r²SCAN with spin–orbit coupling, in the projected form, by second variation, summed by tetrahedra", "program": "dft", "known_error": "On 20 ferromagnetic metals in our tests, given their measured structures and orders, it had the measured easy direction for 16 and the anisotropy constant within a factor of two for 10, but another order can reverse its sign. r²SCAN has no unique form for spins that can tilt. On 60 random magnets with small cells, in the DFT code but with smearing, older PAW data and coarser k-meshes, the spin–orbit part in its multicollinear form, which we trust less, differed from the projected form's by a median of 21%, and had the other sign for 6. In the projected form, second variation came within 10% of self-consistent runs for 56 of the 58 of those that had both."}, "notes": ["With so heavy an element, second variation can be a third off a self-consistent result.", "The anisotropy is for 0 K, and includes the dipolar energy. We haven't tested the orbital moments against measurements.", "The remaining notes are on the crystal's structure and ground state.", "r²SCAN can give a metal moments that are too large, or that the real one lacks, and can choose the wrong order."], "structure": {"cell": {"a": 6.192}, "sites": [["Hf", "4a", 0, 0, 0], ["Co", "4c", 0.25, 0.25, 0.25], ["Ir", "4d", 0.75, 0.75, 0.75], ["Ga", "4b", 0.5, 0.5, 0.5]], "relaxed_in": "r²SCAN", "starting_structure": "a calculated one from the Alexandria database"}, "values": {"anisotropy_constant_MJ_per_m3": -4.32, "anisotropy_energy_meV_per_magnetic_atom": -1.6, "easy_plane_at_right_angles_to": "c", "direction_is_clear_of_the_k_point_error": true, "orbital_moments_μB": {"spins along c": {"Co": 0.046, "Ir": 0.027}, "spins along a": {"Co": 0.044, "Ir": 0.009}}}, "ground_state": {"method": "r²SCAN", "program": "dft", "energy_above_hull_meV_per_atom": 0, "magnetic_order": "antiferromagnetic"}, "notes_on_the_results": {"notes": ["In the calculated order, spins are opposed in 2/3 of the Co–Co pairs at 4.38 Å and in none at 6.19 Å. The real crystal's pattern can be another.", "Spin–orbit coupling is added to the collinear state by second variation. In r²SCAN the spin moments within atomic spheres are Co ±1.48, Ir ±0.09 μB.", "The spins lie in the plane at right angles to c. Along c they cost 1.60 meV per magnetic atom more, so K = −4.32 MJ/m³, to within about 0.22 from the k-points and how they are summed. The order has less symmetry than the crystal, and this is for the domain whose spins are reversed by the shortest step along [011] and kept by that along [110].", "In meV per magnetic atom, the energy along a less that along c is made of −1.49 from spin–orbit coupling in second variation with smearing, −0.11 from removing the smearing and −0.01 from the dipolar fields between the atoms (without a sample's shape). Half the change in each element's spin–orbit energy is Hf −0.49, Co −0.07, Ir −0.67, Ga +0.05. That splits what two elements cause together equally between them, and would add up to the first part if second order were exact.", "Orbital moments are means over a site's atoms, projected on orthogonalised (Löwdin) atomic orbitals, in second variation, and positive where parallel to the atom's spin.", "The dipolar part is summed over the spin density of the run without spin–orbit coupling. It leaves out each atom's field on itself, taking an atom to be all the points that lie nearest to it.", "In its projected form, r²SCAN sees the spin density only along the direction that is being tested, so a tilt of the spins away from that direction has no exchange field.", "The finest k-mesh has 3,456 points. The directions' energies are summed on it by tetrahedra, which have no smearing but converge more slowly with the k-mesh. The density, the spin and orbital moments and the elements' shares have a Gaussian smearing of 0.1 eV. The PAW data and the cutoff, of 627 eV, are the defaults of the DFT code."]}, "run_times": {"this_property": ["r²SCAN single point (8 atoms, 432 k-points, spin-polarised): 74 s on 4 vCPUs (Intel Xeon).", "NumPy and SciPy, dipolar sum over the spin density: 7 s on 4 vCPUs (Intel Xeon).", "r²SCAN single point with force-theorem magnetic anisotropy, continued from the converged state (8 atoms, 432 k-points, 3,456-point k-mesh for the non-self-consistent bands, spin-polarised): 14 min on 4 vCPUs (Intel Xeon).", "Together these used 61 vCPU-minutes."]}}